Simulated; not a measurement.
{"material": "amorphous Hf₀.₇Al₀.₃O₁.₈₅ on GaAs", "family": "amorphous insulators on silicon, germanium and other cubic channels", "design": {"channel": "GaAs", "host": "Hf", "guest": "Al", "share": 0.3, "nitrogen": 0}, "what": "one periodic stack of amorphous Hf₀.₇Al₀.₃O₁.₈₅ and GaAs(001), with two interfaces", "formula": "Al14Ga48Hf33As40O99", "method": "A stack is periodic, with two abrupt interfaces on GaAs(001), and has no native oxide, interlayer, hydrogen or fixed charge. Both of the channel's faces end in Ga. The insulator has just enough extra anions to take the electrons of the faces' cut bonds. The insulator was melted and quenched between the faces by the learned potential PET-MAD, with every mass set to 25 u, under restraints that keep the channel whole, its back bonds free of anions, the anions apart and the film unpolarised. Then r²SCAN relaxed it for up to about eight steps at one k-point, with the channel's inner planes held, and lined up the two sides by the potentials at their atoms. The insulator's edges are medians over 6 cells of the glass alone, which PET-MAD quenched and r²SCAN relaxed. They are from PBE0 with 1/ε∞ of exact exchange, in one snapshot of PET-MAD's zero-point and 300 K vibrations. The channel's edges are HSE06's at r²SCAN's lattice, with the valence edge raised as spin–orbit coupling raises r²SCAN's. The code is our DFT code, but for the channel's lattice and spin–orbit shift and the glass's ε∞, which are VASP's.", "check_against_measurements": {"summary": "This method failed its check, against internal photoemission from one group on 12 channels and photoemission from seven groups on silicon. Between channels, a change in the insulator's conduction edge over the channel's valence edge was 0.68 eV off (root mean square), where 0.5 was allowed and predicting no change gives 0.70. A change of insulator was 0.69 eV off for electrons, against 0.64, and 0.87 for holes, against 0.92. Without silica, both were about twice as far off as predicting no change. Against internal photoemission, the conduction edges of insulators other than silica lay 0.5 eV too low on silicon, on average, and 0.5 eV too high on germanium. Barriers for holes were 0.7 eV too high on average, and Al₂O₃'s and HfO₂'s on silicon 0.9 to 2.3 eV too high. Nine of the alloy channels weren't compared, SiGe among them. The channel's gap, which the barrier for electrons subtracts, is unchecked, as are the density, the permittivity and the bonds.", "properties": {}}, "caveats": ["The potential feels no long-range field, and it sets where the ions near the interface end up, and so the interface's dipole. Melting eight pairs again in r²SCAN moved their mean barriers by up to 0.7 eV, and the standard errors leave that out.", "A stack has a gap if r²SCAN gives it over 0.3 eV at its one k-point. The others are averaged in, and the mean is unsound if they are the majority.", "By our own rule, a cell is partly crystallised if its cations' strongest Bragg peak is over half a perfect crystal's. Glassy ones have 0.15 to 0.4 of it, and some lie between.", "The hybrid's gaps of these glasses can miss those of real films by about 2 eV either way. Silica's is 9.9 eV against a measured 8.9 (Afanas'ev and Stesmans, 2000)."], "this_stack": {"electron_barrier_ev": 2.386, "hole_barrier_ev": 2.76, "r2scan_gap_at_one_k_point_ev": 1.569}, "mean_of_all_stacks": {"electron_barrier_ev": 2.149, "hole_barrier_ev": 2.997, "percent_with_a_gap": 100.0}, "partly_crystallised": false, "strongest_bragg_peak_of_the_cations": 0.178, "mean_atom_of_the_channel_faces": {"bonds_to_insulator_anions": 2.062, "bonds_to_insulator_cations": 0.125, "bonds_along_the_face": 0.0, "share_with_under_four_bonds": 0.0}, "largest_force_left_ev_angstrom": 0.27, "quench_ps": 13.8, "structure_from_learned_potential": {"lattice_angstrom": [[11.336, 0.0, 0.0], [0.0, 11.336, 0.0], [0.0, 0.0, 30.857]], "sites_fractional": [["Ga", 0.0003, 0.9654, 0.4564], ["Ga", 0.2965, 0.25, 0.4644], ["Ga", 0.9818, 0.4745, 0.454], ["Ga", 0.2623, 0.7766, 0.4559], ["Ga", 0.511, 0.944, 0.4831], ["Ga", 0.7642, 0.2676, 0.4614], ["Ga", 0.4764, 0.4768, 0.4659], ["Ga", 0.7924, 0.7612, 0.4591], ["As", 0.1346, 0.3593, 0.4185], ["As", 0.4011, 0.1172, 0.4163], ["As", 0.1301, 0.8731, 0.4052], ["As", 0.3779, 0.6253, 0.4184], ["As", 0.6226, 0.3778, 0.4167], ["As", 0.8819, 0.1238, 0.4187], ["As", 0.6368, 0.8784, 0.421], ["As", 0.8841, 0.6226, 0.4096], ["Ga", 0.0045, 0.2471, 0.3692], ["Ga", 0.2613, 0.0136, 0.3679], ["Ga", 0.0014, 0.7481, 0.3638], ["Ga", 0.2484, 0.4985, 0.3704], ["Ga", 0.5001, 0.2513, 0.3683], ["Ga", 0.7505, 0.0054, 0.3705], ["Ga", 0.5064, 0.7527, 0.3711], ["Ga", 0.7464, 0.5014, 0.368], ["As", 0.125, 0.125, 0.3215], ["As", 0.375, 0.375, 0.3215], ["As", 0.125, 0.625, 0.3215], ["As", 0.375, 0.875, 0.3215], ["As", 0.625, 0.125, 0.3215], ["As", 0.875, 0.375, 0.3215], ["As", 0.625, 0.625, 0.3215], ["As", 0.875, 0.875, 0.3215], ["Ga", 0.0, 0.0, 0.2755], ["Ga", 0.25, 0.25, 0.2755], ["Ga", 0.0, 0.5, 0.2755], ["Ga", 0.25, 0.75, 0.2755], ["Ga", 0.5, 0.0, 0.2755], ["Ga", 0.75, 0.25, 0.2755], ["Ga", 0.5, 0.5, 0.2755], ["Ga", 0.75, 0.75, 0.2755], ["As", 0.125, 0.375, 0.2296], ["As", 0.375, 0.125, 0.2296], ["As", 0.125, 0.875, 0.2296], ["As", 0.375, 0.625, 0.2296], ["As", 0.625, 0.375, 0.2296], ["As", 0.875, 0.125, 0.2296], ["As", 0.625, 0.875, 0.2296], ["As", 0.875, 0.625, 0.2296], ["Ga", 0.0, 0.25, 0.1837], ["Ga", 0.25, 0.0, 0.1837], ["Ga", 0.0, 0.75, 0.1837], ["Ga", 0.25, 0.5, 0.1837], ["Ga", 0.5, 0.25, 0.1837], ["Ga", 0.75, 0.0, 0.1837], ["Ga", 0.5, 0.75, 0.1837], ["Ga", 0.75, 0.5, 0.1837], ["As", 0.125, 0.125, 0.1378], ["As", 0.375, 0.375, 0.1378], ["As", 0.125, 0.625, 0.1378], ["As", 0.375, 0.875, 0.1378], ["As", 0.625, 0.125, 0.1378], ["As", 0.875, 0.375, 0.1378], ["As", 0.625, 0.625, 0.1378], ["As", 0.875, 0.875, 0.1378], ["Ga", 0.0004, 0.9947, 0.0891], ["Ga", 0.2492, 0.249, 0.0918], ["Ga", 0.0012, 0.5001, 0.09], ["Ga", 0.2429, 0.7532, 0.0922], ["Ga", 0.5016, 0.0002, 0.0941], ["Ga", 0.7592, 0.2447, 0.0906], ["Ga", 0.4997, 0.4996, 0.0964], ["Ga", 0.7592, 0.7515, 0.0891], ["As", 0.1384, 0.381, 0.0445], ["As", 0.3734, 0.1159, 0.0473], ["As", 0.1205, 0.8618, 0.0387], ["As", 0.3788, 0.6276, 0.0533], ["As", 0.6188, 0.3751, 0.0519], ["As", 0.8898, 0.1239, 0.0411], ["As", 0.6365, 0.8942, 0.0467], ["As", 0.8833, 0.6246, 0.0383], ["Ga", 0.0122, 0.2683, 0.9961], ["Ga", 0.2777, 0.9671, 0.0017], ["Ga", 0.0392, 0.708, 0.9849], ["Ga", 0.2763, 0.508, 0.0013], ["Ga", 0.502, 0.2415, 0.0063], ["Ga", 0.7281, 0.0387, 0.9956], ["Ga", 0.502, 0.7607, 0.0139], ["Ga", 0.7079, 0.5288, 0.0085], ["O", 0.5202, 0.5285, 0.8794], ["O", 0.8017, 0.7286, 0.6574], ["O", 0.5828, 0.2379, 0.7375], ["O", 0.9127, 0.4642, 0.6562], ["O", 0.1052, 0.9714, 0.5045], ["O", 0.4758, 0.4799, 0.6179], ["Hf", 0.0897, 0.5277, 0.6153], ["Al", 0.1853, 0.2542, 0.7592], ["Hf", 0.6496, 0.0875, 0.7741], ["O", 0.5391, 0.792, 0.9181], ["O", 0.775, 0.3363, 0.5826], ["O", 0.0632, 0.1311, 0.7698], ["O", 0.0815, 0.0024, 0.6682], ["Hf", 0.5091, 0.8998, 0.5829], ["O", 0.833, 0.8908, 0.8751], ["O", 0.7374, 0.9956, 0.9378], ["O", 0.235, 0.5253, 0.5662], ["Hf", 0.876, 0.0583, 0.8963], ["O", 0.2746, 0.9857, 0.7826], ["Al", 0.6581, 0.218, 0.8509], ["O", 0.3614, 0.5125, 0.9472], ["O", 0.0264, 0.2487, 0.8794], ["Al", 0.1249, 0.0031, 0.8006], ["O", 0.1774, 0.7373, 0.5064], ["O", 0.2836, 0.7243, 0.8987], ["Hf", 0.8741, 0.8694, 0.8118], ["O", 0.6713, 0.8101, 0.5804], ["O", 0.7565, 0.2221, 0.8015], ["Hf", 0.7483, 0.3672, 0.7558], ["O", 0.4471, 0.9716, 0.8727], ["Hf", 0.4223, 0.7469, 0.6604], ["O", 0.1769, 0.4098, 0.7483], ["O", 0.1492, 0.2166, 0.7028], ["O", 0.3915, 0.8519, 0.9825], ["O", 0.5223, 0.1958, 0.8169], ["O", 0.3951, 0.0539, 0.7028], ["Al", 0.2572, 0.9923, 0.5134], ["O", 0.6983, 0.4146, 0.6901], ["Al", 0.2012, 0.9696, 0.6316], ["O", 0.3258, 0.2134, 0.881], ["O", 0.9495, 0.1856, 0.6423], ["O", 0.0049, 0.735, 0.9285], ["Hf", 0.6617, 0.1785, 0.5686], ["O", 0.7084, 0.2059, 0.51], ["Hf", 0.3753, 0.1465, 0.5719], ["O", 0.6695, 0.0586, 0.8506], ["Hf", 0.6036, 0.6731, 0.5421], ["O", 0.2826, 0.1469, 0.5135], ["O", 0.4591, 0.7277, 0.5972], ["O", 0.0539, 0.6361, 0.6661], ["O", 0.9167, 0.846, 0.4895], ["Hf", 0.9635, 0.2386, 0.8185], ["O", 0.3422, 0.914, 0.4753], ["O", 0.7926, 0.0675, 0.586], ["O", 0.0181, 0.5405, 0.5063], ["O", 0.163, 0.6016, 0.9708], ["O", 0.8599, 0.3902, 0.4847], ["Hf", 0.1645, 0.5588, 0.7141], ["O", 0.5091, 0.072, 0.6123], ["O", 0.6062, 0.4081, 0.7968], ["Al", 0.7968, 0.7388, 0.6], ["Al", 0.9301, 0.5587, 0.7901], ["O", 0.2627, 0.0029, 0.9419], ["O", 0.7908, 0.2221, 0.8882], ["Al", 0.5121, 0.5091, 0.8228], ["O", 0.8723, 0.3076, 0.9714], ["O", 0.5817, 0.2996, 0.8926], ["Al", 0.382, 0.9522, 0.7432], ["O", 0.2873, 0.3032, 0.5894], ["O", 0.9021, 0.8438, 0.5864], ["Hf", 0.5273, 0.4457, 0.6782], ["Hf", 0.3974, 0.4295, 0.5641], ["O", 0.6484, 0.8071, 0.8324], ["Hf", 0.8859, 0.6009, 0.6933], ["Al", 0.2443, 0.589, 0.9205], ["Hf", 0.2036, 0.4735, 0.8132], ["O", 0.6818, 0.4692, 0.9518], ["O", 0.1255, 0.2811, 0.9495], ["O", 0.0623, 0.6734, 0.5742], ["Al", 0.071, 0.3804, 0.9067], ["O", 0.7777, 0.5998, 0.5749], ["O", 0.7146, 0.6638, 0.4953], ["Hf", 0.9941, 0.1221, 0.7024], ["O", 0.2643, 0.1121, 0.6252], ["Al", 0.1425, 0.6021, 0.5305], ["Hf", 0.7149, 0.8806, 0.6868], ["Hf", 0.4132, 0.3625, 0.9023], ["Hf", 0.8613, 0.457, 0.5471], ["O", 0.3628, 0.3793, 0.4925], ["Hf", 0.6459, 0.9112, 0.8827], ["O", 0.3101, 0.6304, 0.6917], ["O", 0.8593, 0.2507, 0.7172], ["O", 0.6423, 0.1796, 0.981], ["O", 0.8766, 0.6872, 0.8204], ["O", 0.3812, 0.4218, 0.8268], ["Hf", 0.5291, 0.1351, 0.6761], ["O", 0.0001, 0.4184, 0.5797], ["O", 0.4367, 0.439, 0.7375], ["O", 0.0371, 0.8817, 0.7945], ["O", 0.7041, 0.7746, 0.7368], ["O", 0.1851, 0.4389, 0.6593], ["O", 0.4248, 0.2976, 0.9603], ["Hf", 0.3689, 0.0959, 0.8291], ["O", 0.5083, 0.5297, 0.5234], ["O", 0.7643, 0.6579, 0.9022], ["Al", 0.4707, 0.3114, 0.7743], ["O", 0.3316, 0.9637, 0.5636], ["O", 0.499, 0.6341, 0.7894], ["Hf", 0.5712, 0.7919, 0.7758], ["O", 0.6031, 0.6504, 0.9885], ["O", 0.4229, 0.2862, 0.6707], ["O", 0.5001, 0.2748, 0.5631], ["O", 0.2979, 0.8619, 0.6492], ["O", 0.0932, 0.9513, 0.5882], ["O", 0.5377, 0.0375, 0.5338], ["O", 0.6416, 0.0313, 0.7106], ["O", 0.8947, 0.3979, 0.7989], ["O", 0.1296, 0.3067, 0.8121], ["Hf", 0.3704, 0.8633, 0.9163], ["O", 0.2037, 0.4611, 0.8884], ["Hf", 0.9305, 0.0086, 0.6168], ["Hf", 0.1636, 0.1308, 0.9094], ["O", 0.3327, 0.2199, 0.7768], ["O", 0.5244, 0.6154, 0.6965], ["Hf", 0.2563, 0.2728, 0.6537], ["O", 0.4253, 0.8039, 0.7335], ["O", 0.5644, 0.867, 0.6534], ["O", 0.5057, 0.9721, 0.7827], ["O", 0.1885, 0.0534, 0.851], ["O", 0.9364, 0.0638, 0.8358], ["O", 0.8604, 0.98, 0.6757], ["Hf", 0.7229, 0.3005, 0.9411], ["Al", 0.4058, 0.6022, 0.7407], ["O", 0.9595, 0.4827, 0.9109], ["O", 0.0106, 0.6087, 0.7436], ["O", 0.2649, 0.6003, 0.7716], ["O", 0.0181, 0.0519, 0.9312], ["Hf", 0.9318, 0.6358, 0.8843], ["O", 0.7807, 0.9714, 0.7729], ["O", 0.5147, 0.8105, 0.5204], ["Hf", 0.6109, 0.6221, 0.9223], ["Hf", 0.0364, 0.8323, 0.543], ["Hf", 0.8153, 0.3089, 0.65], ["O", 0.6643, 0.2206, 0.6414], ["O", 0.0522, 0.5547, 0.8312], ["O", 0.8067, 0.5389, 0.7487]]}, "structure_after_r2scan": {"lattice_angstrom": [[11.336, 0.0, 0.0], [0.0, 11.336, 0.0], [0.0, 0.0, 30.857]], "sites_fractional": [["Ga", 0.9904, 0.9614, 0.4551], ["Ga", 0.287, 0.2436, 0.4619], ["Ga", 0.9736, 0.4676, 0.4551], ["Ga", 0.254, 0.7731, 0.4523], ["Ga", 0.5011, 0.9305, 0.4824], ["Ga", 0.7562, 0.2642, 0.4597], ["Ga", 0.4693, 0.4689, 0.4632], ["Ga", 0.7867, 0.7583, 0.4546], ["As", 0.1285, 0.3575, 0.4181], ["As", 0.3992, 0.115, 0.415], ["As", 0.1243, 0.8755, 0.4034], ["As", 0.3746, 0.6226, 0.4172], ["As", 0.6194, 0.3772, 0.4147], ["As", 0.8777, 0.122, 0.4182], ["As", 0.6311, 0.8763, 0.4196], ["As", 0.8842, 0.6174, 0.4086], ["Ga", 0.0013, 0.2453, 0.3687], ["Ga", 0.2603, 0.013, 0.3673], ["Ga", 0.9996, 0.7459, 0.3634], ["Ga", 0.2455, 0.4964, 0.3702], ["Ga", 0.4982, 0.2492, 0.3675], ["Ga", 0.7481, 0.0038, 0.37], ["Ga", 0.5041, 0.7505, 0.3705], ["Ga", 0.7451, 0.4999, 0.3673], ["As", 0.125, 0.125, 0.3215], ["As", 0.375, 0.375, 0.3215], ["As", 0.125, 0.625, 0.3215], ["As", 0.375, 0.875, 0.3215], ["As", 0.625, 0.125, 0.3215], ["As", 0.875, 0.375, 0.3215], ["As", 0.625, 0.625, 0.3215], ["As", 0.875, 0.875, 0.3215], ["Ga", 0.0, 0.0, 0.2755], ["Ga", 0.25, 0.25, 0.2755], ["Ga", 0.0, 0.5, 0.2755], ["Ga", 0.25, 0.75, 0.2755], ["Ga", 0.5, 0.0, 0.2755], ["Ga", 0.75, 0.25, 0.2755], ["Ga", 0.5, 0.5, 0.2755], ["Ga", 0.75, 0.75, 0.2755], ["As", 0.125, 0.375, 0.2296], ["As", 0.375, 0.125, 0.2296], ["As", 0.125, 0.875, 0.2296], ["As", 0.375, 0.625, 0.2296], ["As", 0.625, 0.375, 0.2296], ["As", 0.875, 0.125, 0.2296], ["As", 0.625, 0.875, 0.2296], ["As", 0.875, 0.625, 0.2296], ["Ga", 0.0, 0.25, 0.1837], ["Ga", 0.25, 0.0, 0.1837], ["Ga", 0.0, 0.75, 0.1837], ["Ga", 0.25, 0.5, 0.1837], ["Ga", 0.5, 0.25, 0.1837], ["Ga", 0.75, 0.0, 0.1837], ["Ga", 0.5, 0.75, 0.1837], ["Ga", 0.75, 0.5, 0.1837], ["As", 0.125, 0.125, 0.1378], ["As", 0.375, 0.375, 0.1378], ["As", 0.125, 0.625, 0.1378], ["As", 0.375, 0.875, 0.1378], ["As", 0.625, 0.125, 0.1378], ["As", 0.875, 0.375, 0.1378], ["As", 0.625, 0.625, 0.1378], ["As", 0.875, 0.875, 0.1378], ["Ga", 0.0005, 0.9953, 0.0892], ["Ga", 0.2522, 0.2471, 0.0913], ["Ga", 0.0004, 0.5011, 0.0902], ["Ga", 0.2426, 0.7501, 0.0905], ["Ga", 0.4994, 0.0024, 0.0932], ["Ga", 0.7573, 0.2459, 0.0914], ["Ga", 0.4962, 0.5023, 0.096], ["Ga", 0.7539, 0.7554, 0.0892], ["As", 0.1348, 0.3781, 0.0458], ["As", 0.3784, 0.1203, 0.0442], ["As", 0.1147, 0.8646, 0.0392], ["As", 0.3736, 0.6192, 0.0497], ["As", 0.6191, 0.3764, 0.0533], ["As", 0.878, 0.1204, 0.0411], ["As", 0.6321, 0.8969, 0.0451], ["As", 0.8712, 0.6242, 0.0392], ["Ga", 0.0053, 0.2581, 0.0015], ["Ga", 0.274, 0.9684, 0.0023], ["Ga", 0.0187, 0.7096, 0.9878], ["Ga", 0.2642, 0.4974, 0.9969], ["Ga", 0.5131, 0.2507, 0.0037], ["Ga", 0.7169, 0.0458, 0.9919], ["Ga", 0.4942, 0.7625, 0.0135], ["Ga", 0.6941, 0.5317, 0.0082], ["O", 0.51, 0.5216, 0.8791], ["O", 0.7679, 0.7155, 0.6556], ["O", 0.5489, 0.2176, 0.7369], ["O", 0.8473, 0.4507, 0.6545], ["O", 0.0914, 0.9673, 0.5035], ["O", 0.4585, 0.4736, 0.6134], ["Hf", 0.0997, 0.526, 0.6108], ["Al", 0.1466, 0.2409, 0.7604], ["Hf", 0.6176, 0.0722, 0.7743], ["O", 0.5173, 0.7831, 0.9155], ["O", 0.7582, 0.3209, 0.5794], ["O", 0.0237, 0.1295, 0.7697], ["O", 0.0367, 0.9907, 0.6702], ["Hf", 0.4785, 0.8811, 0.5819], ["O", 0.8064, 0.885, 0.871], ["O", 0.7182, 0.9888, 0.9356], ["O", 0.23, 0.5189, 0.5595], ["Hf", 0.8636, 0.0437, 0.8956], ["O", 0.2299, 0.9871, 0.7818], ["Al", 0.6278, 0.2053, 0.8501], ["O", 0.2942, 0.4935, 0.9367], ["O", 0.9978, 0.2296, 0.8839], ["Al", 0.0763, 0.0006, 0.8053], ["O", 0.1638, 0.7355, 0.5008], ["O", 0.2458, 0.7214, 0.9027], ["Hf", 0.8368, 0.8443, 0.8088], ["O", 0.6396, 0.7842, 0.5809], ["O", 0.7208, 0.2125, 0.7999], ["Hf", 0.7096, 0.3537, 0.7536], ["O", 0.4115, 0.9602, 0.8711], ["Hf", 0.3782, 0.7466, 0.6625], ["O", 0.1339, 0.3959, 0.7482], ["O", 0.1153, 0.2062, 0.7024], ["O", 0.3827, 0.8513, 0.9825], ["O", 0.488, 0.1898, 0.8174], ["O", 0.3572, 0.0524, 0.7016], ["Al", 0.244, 0.9867, 0.5087], ["O", 0.6458, 0.3875, 0.689], ["Al", 0.1588, 0.9639, 0.6356], ["O", 0.3061, 0.2104, 0.8844], ["O", 0.9136, 0.1729, 0.6416], ["O", 0.0056, 0.6876, 0.9271], ["Hf", 0.638, 0.1602, 0.5621], ["O", 0.6811, 0.2011, 0.5041], ["Hf", 0.3444, 0.1346, 0.5729], ["O", 0.6323, 0.0473, 0.8475], ["Hf", 0.5968, 0.6596, 0.5348], ["O", 0.2681, 0.1415, 0.5103], ["O", 0.3975, 0.7335, 0.5987], ["O", 0.0215, 0.6096, 0.6608], ["O", 0.9047, 0.8427, 0.4863], ["Hf", 0.9264, 0.2339, 0.8232], ["O", 0.3337, 0.9114, 0.4709], ["O", 0.774, 0.056, 0.5775], ["O", 0.0098, 0.5331, 0.5072], ["O", 0.1507, 0.6139, 0.9832], ["O", 0.8532, 0.3811, 0.4855], ["Hf", 0.1283, 0.5427, 0.7125], ["O", 0.4675, 0.0527, 0.612], ["O", 0.5598, 0.3994, 0.7937], ["Al", 0.7729, 0.7252, 0.5984], ["Al", 0.8908, 0.5434, 0.7857], ["O", 0.2479, 0.9981, 0.943], ["O", 0.775, 0.2032, 0.8814], ["Al", 0.4748, 0.5026, 0.824], ["O", 0.8909, 0.3209, 0.9638], ["O", 0.5719, 0.2977, 0.8921], ["Al", 0.3379, 0.9516, 0.7426], ["O", 0.2665, 0.2971, 0.5901], ["O", 0.8771, 0.8288, 0.5826], ["Hf", 0.487, 0.4415, 0.6758], ["Hf", 0.3842, 0.4132, 0.5606], ["O", 0.6189, 0.8035, 0.8297], ["Hf", 0.8523, 0.5873, 0.6895], ["Al", 0.1668, 0.6002, 0.9251], ["Hf", 0.1676, 0.4612, 0.8107], ["O", 0.665, 0.469, 0.9524], ["O", 0.1078, 0.2643, 0.9529], ["O", 0.065, 0.675, 0.572], ["Al", 0.9959, 0.3552, 0.9186], ["O", 0.7645, 0.5905, 0.5689], ["O", 0.6994, 0.6582, 0.4871], ["Hf", 0.9586, 0.1178, 0.703], ["O", 0.2234, 0.1021, 0.6234], ["Al", 0.1359, 0.6029, 0.5267], ["Hf", 0.6757, 0.8626, 0.6861], ["Hf", 0.3958, 0.3596, 0.9035], ["Hf", 0.8517, 0.4429, 0.5493], ["O", 0.3538, 0.3734, 0.4885], ["Hf", 0.6231, 0.9038, 0.8819], ["O", 0.2729, 0.6172, 0.689], ["O", 0.8164, 0.2373, 0.7148], ["O", 0.6559, 0.1974, 0.9758], ["O", 0.8403, 0.6634, 0.8198], ["O", 0.3345, 0.4347, 0.8372], ["Hf", 0.4998, 0.1205, 0.6749], ["O", 0.9907, 0.4205, 0.5845], ["O", 0.3956, 0.4248, 0.7356], ["O", 0.0014, 0.8683, 0.7955], ["O", 0.6644, 0.7665, 0.7391], ["O", 0.1651, 0.4245, 0.659], ["O", 0.4221, 0.321, 0.9642], ["Hf", 0.3362, 0.0848, 0.8291], ["O", 0.503, 0.5138, 0.5212], ["O", 0.7563, 0.6574, 0.9028], ["Al", 0.4405, 0.2951, 0.7709], ["O", 0.3098, 0.9554, 0.5589], ["O", 0.4574, 0.625, 0.7889], ["Hf", 0.5271, 0.784, 0.7759], ["O", 0.5951, 0.6542, 0.9866], ["O", 0.3981, 0.2754, 0.6678], ["O", 0.4744, 0.2556, 0.56], ["O", 0.2491, 0.857, 0.6556], ["O", 0.0633, 0.9461, 0.5889], ["O", 0.5311, 0.0194, 0.5329], ["O", 0.6036, 0.012, 0.7108], ["O", 0.8595, 0.3855, 0.7945], ["O", 0.0939, 0.2971, 0.8147], ["Hf", 0.3453, 0.8529, 0.9167], ["O", 0.078, 0.484, 0.903], ["Hf", 0.8968, 0.9978, 0.6153], ["Hf", 0.1457, 0.1253, 0.9117], ["O", 0.2974, 0.2195, 0.7774], ["O", 0.486, 0.6099, 0.697], ["Hf", 0.2294, 0.2581, 0.6545], ["O", 0.3853, 0.8039, 0.7327], ["O", 0.5288, 0.8545, 0.6516], ["O", 0.4634, 0.9679, 0.7824], ["O", 0.1618, 0.0519, 0.8521], ["O", 0.9267, 0.0541, 0.8352], ["O", 0.8124, 0.9618, 0.6697], ["Hf", 0.7306, 0.3187, 0.9304], ["Al", 0.3696, 0.586, 0.7396], ["O", 0.8581, 0.4292, 0.8948], ["O", 0.9742, 0.5958, 0.7402], ["O", 0.2282, 0.5863, 0.7685], ["O", 0.0023, 0.0302, 0.9311], ["Hf", 0.9151, 0.5935, 0.8809], ["O", 0.7563, 0.9645, 0.7722], ["O", 0.4947, 0.7933, 0.5177], ["Hf", 0.6019, 0.6207, 0.9205], ["Hf", 0.0199, 0.8288, 0.5424], ["Hf", 0.7749, 0.2906, 0.6483], ["O", 0.6326, 0.1943, 0.6351], ["O", 0.0173, 0.541, 0.8256], ["O", 0.768, 0.5248, 0.7439]]}, "definitions": "The barrier for holes is the channel's valence edge less the insulator's, and that for electrons is the insulator's conduction edge less the channel's. By our own rule, the glass's valence edge passes over one filled level for every 20 anions, which in oxides usually puts it 0.2 to 0.7 eV under the highest, and with nitrogen can put it further. Its conduction edge passes over up to as many empty levels that are spread over fewer than ten atoms.", "run_times": ["r²SCAN and HSE06 on the channel's crystal in our DFT code (8 atoms): 46 s on 16 vCPUs (Intel Xeon).", "melt, quench and vibrations of the glass with PET-MAD, 6 runs (114 atoms): 2,317 to 2,909 s each on 4 vCPUs (AMD EPYC).", "r²SCAN relaxation of the glass in our DFT code, 6 runs (114 atoms): 196 to 564 s each on 16 vCPUs (AMD EPYC, Intel Xeon).", "levels of the glass in our DFT code, once with HSE06 and twice with dielectric-dependent PBE0, 6 runs (114 atoms): 466 to 752 s each on 16 vCPUs (AMD EPYC).", "melt and quench of the insulator on the channel with PET-MAD, 10 runs (234 atoms): 671 to 1,952 s each on 16 vCPUs (AMD EPYC, Intel Xeon).", "r²SCAN relaxation of the stack in our DFT code, 10 runs (234 atoms): 262 to 529 s each on 16 vCPUs (AMD EPYC, Intel Xeon)."]}